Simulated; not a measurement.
{"formula": "Y2Ti2SiO9", "space_group": "C2/m", "property": "refractive index and optical absorption", "method": {"name": "r²SCAN by independent particles, moved to HSE06's gap, without excitons, local fields, phonons or spin–orbit coupling", "program": "dft", "known_error": "In our tests on 54 crystals with direct gaps over 1.2 eV, it missed the refractive index measured below the gap by 3% on average, while Abbe numbers were about a quarter too high, and absorption near the edge was often only half the measured."}, "notes": ["The onsets share the error of HSE06's gap. In our tests on 35 oxides of early transition metals to which it gave over 4 eV, HSE06's gap was always wider than the measured one, mostly an edge of absorption, by 1.0 eV on average.", "The remaining notes are on the crystal's structure and ground state.", "In a wide-gap oxide of Ti, V, Nb, Ta, Mo or W, the gap in r²SCAN is typically 0 to 15% below the measured edge of absorption, by our tests."], "structure": {"cell": {"a": 16.474, "b": 5.674, "c": 7.399, "beta": 111.08}, "sites": [["Y", "4i", 0.1045, 0, 0.6714], ["Y", "4i", 0.2139, 0, 0.3085], ["Ti", "4g", 0, 0.2412, 0], ["Ti", "4i", 0.4165, 0, 0.5454], ["Si", "4i", 0.3313, 0, 0.0046], ["O", "4h", 0, 0.2698, 0.5], ["O", "4i", 0.0112, 0, 0.1815], ["O", "4i", 0.2316, 0, 0.8721], ["O", "4i", 0.3454, 0, 0.2329], ["O", "4i", 0.4794, 0, 0.8119], ["O", "8j", 0.1256, 0.2591, 0.0485], ["O", "8j", 0.1636, 0.2525, 0.4842]], "relaxed_in": "r²SCAN", "starting_structure": "a guess, made by putting other elements into another crystal's structure, and relaxing or resizing it with learned potentials"}, "values": {"refractive_index_at_long_wavelengths": 2.04, "electronic_permittivity": 4.17, "refractive_index_at_589_nm": 2.09, "refractive_index_at_589_nm_by_polarisation": {"along c": 2.03, "perpendicular to the bc plane": 2.11, "along b": 2.13}, "birefringence_at_long_wavelengths": 0.095, "birefringence_at_589_nm": 0.105, "abbe_number": 30, "onset_of_direct_absorption_at_1_per_μm_eV": 4.42, "onset_above_band_gap_eV": 0.14, "onset_of_direct_absorption_at_10_per_μm_eV": 4.91, "direct_absorption_at_589_nm_per_μm": 0, "efficiency_of_an_ideal_solar_cell_0.5_μm_thick_by_direct_absorption_percent": 0.0}, "ground_state": {"method": "r²SCAN", "program": "dft", "energy_above_hull_meV_per_atom": 45, "magnetic_order": "none"}, "notes_on_the_results": {"notes": ["Every transition is moved up by 1.22 eV, which makes the least direct gap 4.30 eV, as in HSE06. That is also its band gap, to within 0.02 eV.", "The transition across r²SCAN's least direct gap, at Γ, is forbidden or nearly so: its Kane energy 2|p|²/m is under 0.01 eV. The first transition at that point whose mean Kane energy is 1 eV or more lies 2.17 eV higher.", "Some polarisation reaches 1 per μm at 4.33 eV, and at 4.51 eV all of them do, a spread of 0.17 eV. The first polarisation lies nearly perpendicular to the ab plane and the last along a, 86° apart.", "Up to 11 eV, the mean ε₂, smoothed by 0.1 eV, has peaks of 4.5 at 5.9 eV and 5.6 at 9.2 eV."]}, "run_times": {"this_property": ["HSE06 single point with band energies (28 atoms, 16 k-points, bands at 5 k-points): 20 s on 16 vCPUs (AMD EPYC).", "r²SCAN single point with independent-particle optics (28 atoms, 60 k-points, 219 bands, k·p interpolation between the k-points): 44 s on 16 vCPUs (AMD EPYC).", "r²SCAN single point with independent-particle optics (28 atoms, 60 k-points, 1 k-point for the optics, 82 empty bands): 16 s on 16 vCPUs (AMD EPYC).", "Together these used 21 vCPU-minutes."]}}